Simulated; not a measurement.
{"formula": "Zr", "space_group": "P6_3/mmc", "property": "relaxed structure and ground state", "method": {"name": "B3LYP", "program": "dft", "in_general": "The crystal is relaxed with density functional theory in a plane-wave PAW code, using B3LYP, a hybrid functional that was fitted to molecules, with a fifth of exact exchange, with spin. DFT starts from a learned potential's guess (PET-MAD or PET-OMat) where that lies near the starting structure, and from the starting structure too where the guess goes far. A few collinear magnetic orders are tried wherever a moment survives, and the relaxation keeps the starting symmetry unless such an order lowers it. All this is at 0 K, for perfectly ordered crystals, without zero-point energy, spin–orbit coupling, a Hubbard U or long-range dispersion forces. Here r²SCAN relaxes each crystal first and searches its magnetic orders. B3LYP then relaxes it again on a coarser k-mesh, and its energy is corrected to the usual mesh by the change that r²SCAN shows between the two. In HSE06, where we tested it, that leaves an error of about 2 meV per atom in an insulator, and up to 20 in a metal. Where both functionals give a crystal no moments and a gap of over 0.15 eV, and r²SCAN shows that the coarser mesh displaces its structure, that is corrected in the same way."}, "notes": ["B3LYP began from r²SCAN's result, and ran on a coarser k-mesh. Its energy is corrected to the usual mesh by the change that r²SCAN shows between the two, which in a metal leaves it uncertain by 5 to 20 meV per atom."], "structure": {"cell": {"a": 3.274, "c": 5.182}, "sites": [["Zr", "2c", "1/3", "2/3", 0.25]], "relaxed_in": "B3LYP", "starting_structure": "a measured one from the Crystallography Open Database", "before_relaxation": {"space_group": "P6_3/mmc", "cell": {"a": 3.232, "c": 5.147}, "sites": [["Zr", "2c", "1/3", "2/3", 0.25]]}}, "values": {"volume_Å3_per_atom": 24.05, "density_g_per_cm3": 6.3, "formation_energy_eV_per_atom": 0.0, "band_gap_eV": 0.0, "magnetic_order": "none"}, "measured": ["Measured at an unlisted temperature: a = 3.232 Å and c = 5.147 Å (Wyckoff, Crystal Structures, volume 1, 1963; COD 9008523). The relaxed volume is 3.3% larger."], "notes_on_the_results": {"notes": ["Relaxed Zr: space group P6_3/mmc, 2 atoms in the primitive cell, 24.05 Å³ per atom, 6.30 g/cm³", "Neighbours: Zr has 12 Zr (6 at 3.21 and 6 at 3.27 Å) [anticuboctahedron].", "Formation energy: 0.000 eV per atom, from hcp Zr (space group P6_3/mmc).", "Magnetism: no moments. No lower state with moments came from a search in r²SCAN.", "r²SCAN had relaxed the crystal to 23.50 Å³ per atom.", "Band gap (B3LYP): none, so it is a metal."]}, "run_times": {"this_calculation": ["r²SCAN single point, 5 runs (2 atoms): from 4 s (245 k-points, spin-polarised) to 7 s (1,352 k-points, spin-polarised, light settings) on 4 vCPUs, summing to 25 s.", "r²SCAN relaxation, 2 runs (2 atoms): 6 s (2,250 k-points, 5 steps) and 14 s (5,200 k-points, 4 steps) on 4 vCPUs.", "B3LYP relaxation (2 atoms, 1,152 k-points, 4 steps): 1.9 min on 16 vCPUs (AMD EPYC).", "Together these used 33 vCPU-minutes."]}}